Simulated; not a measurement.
{"material": "amorphous SiO₂/largely crystalline HfO₂ with an oxide layer of 50% Gd and 50% La", "family": "dipole layers between amorphous silica and largely crystalline hafnia", "design": {"dopant": "La", "codopant": "Gd", "share": 50}, "added_cations_1e14_per_cm2": {"Gd": 3.63, "La": 3.63}, "method": "Learned potentials made this structure. NEP89 quenched the two films, and PET-MAD relaxed them, and then, with every mass set to 25 u, melted the middle of the stack at 5000 K, held it at 3200 K for 4.5 ps, cooled it to 1400 K in 9 ps and then to 100 K, and relaxed it. r²SCAN in VASP at 420 eV (PAW, Γ point, dipole correction) then relaxed it for up to 12 steps, towards 0.12 eV/Å. Atoms tagged 0 stayed where the potentials put them, and those tagged 2 moved as one body. A threshold shift is the vacuum step of a blank, which is the same stack with a layer of HfO₂, less this stack's. The learned potential is poor for open 4f shells, so it melted Y in place of Gd, and only the DFT relaxation tells the two apart. There Gd is trivalent, with its 4f electrons held in the core, so their levels are left out of the gap. Our DFT code has no PAW file of Eu, Gd or Yb with 4f in the core, so VASP calculated these cells. The undoped ones are our DFT code's.", "check_against_measurements": "This method missed its check: for six elements, differences between mean shifts were 0.32 V off, where 0.25 was allowed and predicting no change gives 0.44. That supports a large change's direction, and not its size. The other quantities are unchecked. Measured with Gd alone, in other stacks: about −0.35 V from a cap of unknown dose, though +0.11 V without the gate's silicon overlayer (Caraveo-Frescas et al., Applied Physics Letters, 2012).", "limits": "There is no silicon channel, gate metal or fixed charge, and the layer was put at the interface by hand. The potentials have no explicit long-range electrostatics. PET-MAD's energies favour large dipoles more than r²SCAN's do, so it probably exaggerates differences between layers. The slab's free faces can set its gap. The melt's height is fixed by an assumed volume for each oxide, which the added thickness mostly repeats.", "note": "This is one small glass. Its step scatters from glass to glass by 0.6 to 1.2 V, depending on the layer, so only the mean of many is a prediction. A state's shares are of its weight inside VASP's PAW spheres, and another division would give other shares.", "zero_of_the_shifts": "The blank only adds HfO₂ to HfO₂, which should shift nothing, yet its vacuum step lies 0.26 ± 0.05 V from that of the stack with no layer, for an unknown cause. So the zero of these shifts is unsure by about that much, and those from the blank were mostly more negative than the measured ones.", "threshold_shift_of_all_cells_V": {"mean": -0.617, "standard_error": 0.077, "cells": 128, "mean_from_the_stack_with_no_layer": -0.352}, "r2SCAN": {"vacuum_step_hafnia_less_silica_eV": -0.016, "slab_gap_eV": 3.847, "highest_filled_state_shares": {"Si": 0.0, "O": 0.9, "Hf": 0.05, "La": 0.01, "Gd": 0.04}, "lowest_empty_state_shares": {"Si": 0.3, "O": 0.5, "Hf": 0.01, "La": 0.16, "Gd": 0.03}, "threshold_shift_V": -1.849, "largest_force_left_eV_per_angstrom": 0.183, "dopants": {"Gd": {"effective_coordination_number": 5.99, "oxygen_bond_angstrom": 2.303, "share_of_its_oxygens_on_Si": 0.35, "share_of_its_oxygens_on_Hf": 0.7}, "La": {"effective_coordination_number": 4.95, "oxygen_bond_angstrom": 2.388, "share_of_its_oxygens_on_Si": 0.47, "share_of_its_oxygens_on_Hf": 0.41}}, "Si_O_Si_bridges": 43, "oxygens_on_one_Si": 10, "O_O_bonds": 0}, "structure_from_the_learned_potentials": {"cell_angstrom": [10.5, 10.5, 30.0], "elements": "Si O O O O Si O Si O O O O O O O O Si O O O O Si Si O Si Si Si Si O O O O O O O O O Si O O O Si Si O O O Si O Si Si Si Si O O Si O O O O O O O Si Si O O Si Si O Si O O O O O O O Hf O O O O O O Hf Hf Hf Hf Hf Hf Hf O O Hf Hf Hf Hf Hf Hf Hf Hf Hf Hf O O O O O Hf O O O Hf O O Hf O O O O O O O O O O O O O Hf O O Hf O O O O O Hf O O O O O O La La O O O La O O Gd La Gd Gd O O Gd O O O O", "tags": "00000110011001011111111110001000100000011011111001110100100101001111111022111212111212111222212111111221221221112122111222122212221122221112211211111111111111111111", "positions_angstrom": [[9.438, 1.567, 7.628], [3.667, 6.087, 7.787], [10.252, 8.343, 6.007], [7.912, 2.169, 7.781], [0.241, 3.894, 8.909], [10.341, 9.163, 12.15], [3.61, 6.025, 12.465], [0.986, 3.529, 7.536], [6.335, 0.138, 7.542], [6.208, 6.108, 12.153], [6.861, 2.266, 11.949], [3.45, 8.221, 9.31], [4.907, 9.695, 5.65], [0.933, 1.941, 11.342], [9.073, 8.654, 8.507], [1.16, 4.08, 12.773], [0.509, 5.557, 12.578], [4.927, 3.901, 11.486], [0.652, 5.765, 10.975], [1.248, 8.906, 15.398], [1.239, 9.616, 12.827], [6.664, 6.098, 10.582], [4.934, 5.101, 12.603], [1.217, 6.826, 13.254], [10.172, 4.941, 9.979], [6.342, 1.71, 7.897], [2.511, 9.424, 8.72], [1.383, 8.343, 6.211], [9.187, 8.813, 13.19], [2.467, 2.821, 7.658], [5.47, 8.047, 7.591], [5.261, 2.635, 7.081], [9.584, 3.837, 11.067], [9.355, 0.16, 6.847], [1.267, 4.969, 6.861], [10.402, 2.577, 6.772], [9.43, 6.233, 9.247], [3.481, 10.419, 6.062], [10.253, 1.352, 9.022], [1.716, 10.304, 9.848], [5.396, 6.461, 9.683], [2.72, 5.62, 6.541], [3.384, 1.364, 15.888], [7.076, 4.55, 10.249], [5.994, 2.165, 9.469], [3.289, 8.344, 13.772], [0.065, 3.047, 12.142], [7.583, 8.795, 6.262], [6.082, 9.27, 6.727], [6.25, 3.159, 10.77], [2.173, 9.468, 14.2], [9.127, 7.692, 9.798], [2.229, 6.995, 5.777], [7.847, 4.091, 15.09], [9.071, 9.065, 6.918], [2.196, 9.582, 5.492], [9.603, 2.717, 13.435], [1.453, 8.596, 7.817], [3.56, 4.339, 5.874], [7.684, 7.394, 10.54], [3.37, 10.364, 7.702], [10.243, 8.144, 10.871], [4.518, 7.212, 8.6], [3.714, 2.834, 6.561], [9.861, 0.027, 11.296], [2.775, 6.009, 15.024], [9.352, 4.043, 14.479], [2.832, 6.796, 13.658], [2.901, 0.354, 14.629], [0.478, 0.763, 10.325], [3.598, 2.886, 15.352], [3.457, 1.497, 5.631], [0.338, 9.764, 22.482], [3.842, 1.991, 22.69], [0.061, 6.262, 18.635], [2.088, 0.654, 20.671], [9.217, 1.118, 16.984], [7.341, 0.518, 24.07], [7.3, 6.257, 18.964], [7.337, 9.764, 22.483], [3.498, 3.645, 18.603], [4.33, 6.301, 19.732], [2.065, 3.306, 20.829], [5.589, 6.925, 24.501], [7.596, 4.686, 20.401], [3.84, 0.517, 24.069], [9.157, 1.994, 18.808], [7.242, 10.163, 20.352], [2.211, 7.354, 19.187], [2.089, 8.356, 22.966], [9.09, 3.109, 22.986], [9.088, 4.483, 24.455], [2.091, 1.668, 24.506], [9.05, 7.595, 18.935], [5.59, 8.355, 22.966], [0.406, 10.013, 20.424], [2.071, 2.051, 19.07], [7.247, 5.138, 17.094], [5.52, 7.568, 18.825], [3.667, 4.594, 20.405], [3.88, 10.08, 20.384], [7.339, 5.775, 24.08], [3.839, 5.775, 24.08], [5.61, 8.59, 20.789], [9.089, 6.924, 24.501], [5.588, 9.729, 24.433], [9.122, 5.924, 20.66], [2.087, 4.483, 24.455], [5.59, 3.107, 22.987], [4.939, 1.008, 16.357], [6.838, 9.074, 14.443], [2.152, 8.619, 20.901], [0.339, 5.774, 24.079], [8.45, 6.424, 16.191], [3.837, 4.515, 22.501], [0.34, 0.518, 24.069], [9.074, 0.646, 20.427], [9.131, 8.629, 20.673], [0.743, 8.772, 18.806], [0.338, 4.516, 22.499], [5.589, 4.483, 24.454], [7.34, 4.517, 22.5], [3.826, 8.713, 18.755], [0.34, 1.993, 22.69], [9.092, 9.728, 24.434], [2.088, 6.924, 24.499], [7.883, 3.762, 18.554], [3.84, 7.239, 22.684], [0.338, 7.238, 22.682], [9.09, 8.354, 22.966], [9.06, 3.338, 20.824], [5.617, 3.747, 20.591], [2.091, 3.107, 22.986], [9.09, 1.667, 24.508], [7.339, 7.238, 22.683], [7.341, 1.993, 22.691], [7.36, 1.224, 14.765], [10.48, 4.347, 15.546], [0.244, 4.758, 20.268], [5.592, 1.668, 24.508], [2.09, 9.73, 24.434], [1.955, 5.83, 20.494], [9.257, 8.698, 17.231], [3.835, 9.763, 22.481], [5.273, 4.77, 14.12], [0.529, 6.476, 16.201], [7.3, 10.227, 16.556], [3.797, 1.011, 18.947], [5.796, 3.72, 16.881], [5.59, 0.708, 20.671], [7.601, 7.111, 14.119], [5.6, 6.416, 17.046], [9.528, 5.418, 13.354], [5.478, 2.272, 18.705], [7.649, 0.278, 12.918], [0.391, 10.214, 16.984], [5.89, 2.776, 14.915], [0.324, 3.368, 18.811], [7.108, 8.88, 18.716], [3.851, 4.894, 16.529], [0.43, 0.85, 18.861], [7.253, 1.046, 18.694], [2.156, 1.287, 16.966], [2.469, 6.318, 17.538]]}, "structure_after_r2SCAN": {"cell_angstrom": [10.5, 10.5, 30.0], "elements": "Si O O O O Si O Si O O O O O O O O Si O O O O Si Si O Si Si Si Si O O O O O O O O O Si O O O Si Si O O O Si O Si Si Si Si O O Si O O O O O O O Si Si O O Si Si O Si O O O O O O O Hf O O O O O O Hf Hf Hf Hf Hf Hf Hf O O Hf Hf Hf Hf Hf Hf Hf Hf Hf Hf O O O O O Hf O O O Hf O O Hf O O O O O O O O O O O O O Hf O O Hf O O O O O Hf O O O O O O La La O O O La O O Gd La Gd Gd O O Gd O O O O", "tags": "00000110011001011111111110001000100000011011111001110100100101001111111022111212111212111222212111111221221221112122111222122212221122221112211211111111111111111111", "positions_angstrom": [[9.438, 1.567, 7.628], [3.667, 6.087, 7.787], [10.252, 8.343, 6.007], [7.912, 2.169, 7.781], [0.241, 3.894, 8.909], [10.407, 9.182, 12.129], [3.727, 6.052, 12.336], [0.986, 3.529, 7.536], [6.335, 0.138, 7.542], [6.308, 6.126, 12.101], [6.895, 2.261, 11.964], [3.45, 8.221, 9.31], [4.907, 9.695, 5.65], [0.995, 1.958, 11.298], [9.073, 8.654, 8.507], [1.332, 4.149, 12.652], [0.656, 5.619, 12.493], [4.999, 3.92, 11.457], [0.745, 5.807, 10.878], [1.496, 8.91, 15.225], [1.328, 9.689, 12.714], [6.726, 6.098, 10.531], [5.033, 5.133, 12.555], [1.364, 6.921, 13.096], [10.208, 4.962, 9.97], [6.342, 1.71, 7.897], [2.511, 9.424, 8.72], [1.383, 8.343, 6.211], [9.269, 8.784, 13.167], [2.467, 2.821, 7.658], [5.47, 8.047, 7.591], [5.261, 2.635, 7.081], [9.657, 3.885, 11.093], [9.355, 0.16, 6.847], [1.267, 4.969, 6.861], [10.402, 2.577, 6.772], [9.43, 6.233, 9.247], [3.481, 10.419, 6.062], [10.253, 1.352, 9.022], [1.73, 10.322, 9.825], [5.443, 6.46, 9.644], [2.72, 5.62, 6.541], [3.618, 1.389, 15.714], [7.138, 4.54, 10.21], [6.015, 2.153, 9.47], [3.469, 8.442, 13.5], [0.199, 3.093, 12.123], [7.583, 8.795, 6.262], [6.082, 9.27, 6.727], [6.311, 3.151, 10.766], [2.356, 9.532, 14.016], [9.168, 7.702, 9.797], [2.229, 6.995, 5.777], [8.049, 4.151, 15.012], [9.071, 9.065, 6.918], [2.196, 9.582, 5.492], [9.814, 2.783, 13.45], [1.453, 8.596, 7.817], [3.56, 4.339, 5.874], [7.716, 7.418, 10.503], [3.37, 10.364, 7.702], [10.299, 8.164, 10.84], [4.518, 7.212, 8.6], [3.714, 2.834, 6.561], [9.874, 0.03, 11.271], [2.96, 6.147, 14.873], [9.577, 4.103, 14.454], [2.972, 6.898, 13.492], [3.102, 0.403, 14.443], [0.494, 0.776, 10.322], [3.837, 2.898, 15.155], [3.457, 1.497, 5.631], [0.592, 9.733, 22.291], [4.096, 1.96, 22.499], [0.325, 6.327, 18.521], [2.327, 0.637, 20.506], [9.446, 1.178, 16.845], [7.595, 0.487, 23.88], [7.477, 6.22, 18.859], [7.59, 9.733, 22.292], [3.723, 3.642, 18.448], [4.55, 6.286, 19.538], [2.326, 3.288, 20.66], [5.842, 6.894, 24.31], [7.828, 4.661, 20.258], [4.094, 0.486, 23.878], [9.401, 1.993, 18.704], [7.49, 10.127, 20.187], [2.465, 7.356, 19.044], [2.343, 8.324, 22.775], [9.343, 3.078, 22.795], [9.341, 4.452, 24.264], [2.344, 1.637, 24.315], [9.226, 7.553, 18.763], [5.843, 8.324, 22.775], [0.661, 9.998, 20.24], [2.313, 2.061, 18.926], [7.454, 5.104, 17.012], [5.747, 7.557, 18.674], [3.905, 4.589, 20.236], [4.109, 10.067, 20.216], [7.592, 5.744, 23.89], [4.092, 5.744, 23.889], [5.873, 8.548, 20.609], [9.342, 6.893, 24.31], [5.841, 9.698, 24.242], [9.352, 5.899, 20.472], [2.341, 4.452, 24.264], [5.844, 3.076, 22.796], [5.167, 1.01, 16.176], [6.892, 8.984, 14.397], [2.404, 8.602, 20.732], [0.592, 5.743, 23.888], [8.685, 6.414, 16.19], [4.091, 4.484, 22.31], [0.594, 0.487, 23.878], [9.319, 0.609, 20.278], [9.386, 8.599, 20.472], [1.086, 8.834, 18.601], [0.592, 4.485, 22.308], [5.842, 4.452, 24.264], [7.593, 4.486, 22.309], [4.082, 8.708, 18.6], [0.593, 1.962, 22.5], [9.346, 9.696, 24.243], [2.342, 6.893, 24.308], [8.096, 3.728, 18.422], [4.093, 7.208, 22.493], [0.592, 7.207, 22.492], [9.343, 8.323, 22.775], [9.303, 3.317, 20.65], [5.857, 3.732, 20.427], [2.345, 3.076, 22.795], [9.344, 1.636, 24.317], [7.592, 7.207, 22.492], [7.595, 1.962, 22.501], [7.589, 1.13, 14.558], [10.712, 4.402, 15.506], [0.492, 4.771, 20.113], [5.846, 1.636, 24.317], [2.344, 9.699, 24.243], [2.205, 5.808, 20.322], [9.523, 8.714, 17.089], [4.088, 9.732, 22.29], [5.428, 4.862, 14.074], [0.754, 6.57, 16.11], [7.586, 10.232, 16.447], [4.017, 0.984, 18.791], [6.032, 3.707, 16.722], [5.835, 0.661, 20.494], [7.667, 7.015, 14.166], [5.865, 6.421, 16.871], [9.712, 5.48, 13.33], [5.714, 2.256, 18.532], [7.543, 0.053, 12.788], [0.648, 10.27, 16.807], [6.137, 2.771, 14.716], [0.561, 3.38, 18.673], [7.354, 8.835, 18.544], [4.074, 4.93, 16.339], [0.661, 0.883, 18.727], [7.52, 1.0, 18.553], [2.416, 1.334, 16.814], [2.705, 6.348, 17.388]]}, "run_times": ["melt and quench of 2 cells with the learned potential PET-MAD, 64 runs (164 atoms): 2,233 to 5,214 s each on 4 vCPUs (AMD EPYC, Intel Xeon).", "r²SCAN relaxation in VASP, 128 runs (164 atoms): 1,324 to 6,794 s each on 16 vCPUs (AMD EPYC, Intel Xeon).", "HSE06 single point in VASP, 4 runs (164 atoms): 1,535 to 2,508 s each on 16 vCPUs (AMD EPYC)."]}